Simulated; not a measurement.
{"formula": "MgMnO(PO4)", "space_group": "Cc", "property": "electric field gradients and quadrupole couplings", "method": {"name": "r²SCAN+U (U = 1.7 eV on Mn)", "program": "dft", "known_error": "In our tests on 74 crystals, none a known magnet or with a U, 83 quadrupole couplings lay typically 10% from the measured ones, but small ones can be far off, and in four salts with nearly degenerate d orbitals Fe's Mössbauer splittings were mostly 1.6 to 3 times too large."}, "notes": ["The gradients are for atoms at rest. Vzz is the tensor's principal value of largest size. A coupling is the size of eQVzz/h, for the isotope's tabulated quadrupole moment Q (Stone, IAEA, INDC(NDS)-0833, 2021). A site's number counts its element's sites in the structure's order.", "The gradients are those of the magnetic state, whose order, uneven filling of the orbitals or slight distortion can give a site a gradient or an asymmetry that the structure's symmetry forbids. Where it makes a site's atoms differ, the largest is given. An NQR line leaves out the hyperfine field of that order, which would split it.", "The remaining notes are on the crystal's structure and ground state.", "In our tests on oxides, the gap in r²SCAN with a U missed measured ones by 0.5 eV on average, and was about as often too wide as too narrow.", "r²SCAN+U can choose the wrong magnetic order, or give one to a crystal that really has none."], "caution": "The crystal's structure or ground state is in some doubt; see the notes after the results.", "structure": {"cell": {"a": 6.769, "b": 8.294, "c": 6.79, "beta": 113.69}, "sites": [["Mg", "4a", 0, 0.1823, 0], ["Mn", "4a", 0.0647, 0.4911, 0.7987], ["P", "4a", 0.0826, 0.1451, 0.5565], ["O", "4a", 0.0214, 0.2373, 0.7187], ["O", "4a", 0.0715, 0.4114, 0.0563], ["O", "4a", 0.1754, 0.2641, 0.4417], ["O", "4a", 0.2388, 0.0045, 0.668], ["O", "4a", 0.3898, 0.4501, 0.8932]], "relaxed_in": "r²SCAN+U (U = 1.7 eV on Mn)", "starting_structure": "a calculated one from the Materials Project"}, "values": {"sites": {"Mg": {"Vzz_1e21_V_per_m2": -2.68, "asymmetry": 0.18, "isotope": "25Mg", "quadrupole_coupling_size_MHz": 12.9, "highest_NQR_line_MHz": 3.84}, "Mn": {"Vzz_1e21_V_per_m2": -2.72, "asymmetry": 0.61, "Vzz_axis": "at 15° to its shortest bond (to O)", "isotope": "55Mn", "quadrupole_coupling_size_MHz": 21.7, "highest_NQR_line_MHz": 6.14}, "P": {"Vzz_1e21_V_per_m2": 1.36, "asymmetry": 0.26}, "O1": {"Vzz_1e21_V_per_m2": 8.87, "asymmetry": 0.27, "isotope": "17O", "quadrupole_coupling_size_MHz": 5.49, "highest_NQR_line_MHz": 1.62}, "O2": {"Vzz_1e21_V_per_m2": -8.27, "asymmetry": 0.79, "isotope": "17O", "quadrupole_coupling_size_MHz": 5.12, "highest_NQR_line_MHz": 1.4}, "O3": {"Vzz_1e21_V_per_m2": 9.09, "asymmetry": 0.43, "isotope": "17O", "quadrupole_coupling_size_MHz": 5.63, "highest_NQR_line_MHz": 1.63}, "O4": {"Vzz_1e21_V_per_m2": 8.57, "asymmetry": 0.8, "isotope": "17O", "quadrupole_coupling_size_MHz": 5.3, "highest_NQR_line_MHz": 1.45}, "O5": {"Vzz_1e21_V_per_m2": 9.41, "asymmetry": 0.11, "isotope": "17O", "quadrupole_coupling_size_MHz": 5.83, "highest_NQR_line_MHz": 1.74}}}, "ground_state": {"method": "r²SCAN+U", "program": "dft", "energy_above_hull_meV_per_atom": 46, "magnetic_order": "antiferromagnetic"}, "notes_on_the_results": {"notes": ["By Löwdin's projections, Mn's d orbitals hold 4.99 electrons, and dxy + dx²−y² − (dxz + dyz)/2 − dz² is +0.25, with z along the axis of Vzz. These counts move charge from anions to cations, so they compare only between sites with like neighbours, and to about 0.03 electron. A positive imbalance makes Vzz more positive, but uneven p orbitals, which aren't counted, often outweigh it.", "The remaining notes are on the crystal's structure and ground state.", "The electrons with a U may settle in several states, and this is the lowest that a search found in this cell."]}, "run_times": {"this_property": ["r²SCAN+U single point with electric field gradients (32 atoms, 150 k-points, spin-polarised): 81 s on 16 vCPUs (AMD EPYC).", "r²SCAN+U single point (32 atoms, 150 k-points, spin-polarised): 1.7 min on 16 vCPUs (AMD EPYC).", "Together these used 49 vCPU-minutes."]}}